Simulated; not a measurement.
{"formula": "TiNbCu", "space_group": "P4/nmm", "property": "plasma frequency and Fermi velocity", "method": {"name": "r²SCAN", "program": "The DFT code and BoltzTraP2 26.3.1", "known_error": "In our tests on 28 metals, its plasma frequencies missed the measured ones by 13% in the median and were mostly too high, most of all in the magnets Fe and FeSn, at 1.7 and 2.6 times the measured."}, "notes": ["BoltzTraP2 interpolated the bands from 216 irreducible k-points. The sums over the Fermi surface are at 300 K, without spin–orbit coupling. The plasma frequency is Drude's, unscreened. All electrons are taken to have one mean free path λ, which isn't calculated. Correlations that make electrons heavier are left out."], "structure": {"origin_choice": 2, "cell": {"a": 3.21, "c": 8.986}, "sites": [["Ti", "2c", 0.25, 0.25, 0.2258], ["Nb", "2c", 0.25, 0.25, 0.5896], ["Cu", "2c", 0.25, 0.25, 0.9302]], "relaxed_in": "r²SCAN", "starting_structure": "a calculated one from the Alexandria database"}, "values": {"plasma_frequency_eV": 5.21, "rms_fermi_velocity_1e5_m_per_s": 4.27, "resistivity_times_mean_free_path_1e-16_ohm_m2": 8.05, "lowest_plasma_frequency_eV": 3.7, "highest_plasma_frequency_eV": 5.82, "resistivity_times_mean_free_path_along_best_axis_1e-16_ohm_m2": 6.41, "resistivity_times_mean_free_path_along_worst_axis_1e-16_ohm_m2": 16.6}, "ground_state": {"method": "r²SCAN", "program": "dft", "energy_above_hull_meV_per_atom": 21, "magnetic_order": "none"}, "notes_on_the_results": {"notes": ["The plasma frequency is 5.82 eV in the ab plane and 3.70 along c, with a root mean square of 5.21. On their own k-mesh, these sums have 0.88 states per eV and atom at the Fermi level.", "The resistivity times λ is 6.41 × 10⁻¹⁶ Ω m² in the ab plane and 16.6 along c, with a harmonic mean of 8.05."]}, "run_times": {"this_property": ["r²SCAN single point with band energies, 3 runs (6 atoms, 432 k-points): from 12 s (bands at 90 k-points) to 22 s (bands at 320 k-points) on 4 vCPUs (AMD EPYC), summing to 50 s.", "BoltzTraP2, band interpolation and Boltzmann transport, 2 runs (6 atoms, 5 bands): 4 s (90 irreducible k-points) and 5 s (216 irreducible k-points) on 4 vCPUs (AMD EPYC).", "Together these used 3.9 vCPU-minutes."]}}